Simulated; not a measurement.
{"formula": "SrAg2SnS4", "space_group": "I222", "property": "Raman spectrum", "method": {"name": "harmonic modes at Γ, from force constants, Born charges and Raman tensors by perturbation theory in r²SCAN, with Placzek's formula for a powder's areas at 532 nm and 300 K, off resonance", "program": "The DFT code, with our own scripts for the modes, their symmetries and their areas", "known_error": "In our tests on 40 insulators, half of 110 measured Raman lines were met within 1.4%, and nine in ten within 7%; the line of largest area was the one that is measured strongest in 8 of 10 crystals (whose spectra we took from memory), and no efficiency was set against a measured one."}, "notes": ["Strongest means of largest area. Widths aren't calculated, and a narrow line may stand taller.", "Only a few kinds of bond are examined in naming a mode's motion, so it may also stretch others.", "Stability away from Γ wasn't calculated.", "The values leave out spin–orbit coupling.", "The remaining notes are on the crystal's structure and ground state.", "r²SCAN puts Cu's and Ag's filled d levels too high, so such a compound's gap is typically 0.6 to 1.1 eV too narrow, and can close."], "caution": "Some of these results are doubtful; see the notes after them.", "values": {"lines_allowed_by_symmetry": 21, "strongest_line_cm-1": 330, "strongest_line_percent_of_area": 53, "strongest_line_efficiency_1e-9_per_cm_per_sr": 5600, "total_efficiency_1e-9_per_cm_per_sr": 11000, "lines": [{"frequency_cm-1": 53, "symmetry": "B1", "area_percent_of_strongest": 4, "kinetic_energy_and_motion": "Ag 60%, Sr 18%"}, {"frequency_cm-1": 54, "symmetry": "B3", "area_percent_of_strongest": 7, "kinetic_energy_and_motion": "Ag 69%, Sr 24%"}, {"frequency_cm-1": 55, "symmetry": "B2", "area_percent_of_strongest": "<1", "kinetic_energy_and_motion": "Ag 53%, S 18%, Sn 18%"}, {"frequency_cm-1": 62, "symmetry": "B3", "area_percent_of_strongest": 4, "kinetic_energy_and_motion": "Sr 55%, Ag 27%"}, {"frequency_cm-1": 66, "symmetry": "A", "area_percent_of_strongest": 11, "kinetic_energy_and_motion": "Ag 100%"}, {"frequency_cm-1": 70, "symmetry": "B2", "area_percent_of_strongest": 1, "kinetic_energy_and_motion": "Sr 70%, Sn 20%"}, {"frequency_cm-1": 87, "symmetry": "B2", "area_percent_of_strongest": 3, "kinetic_energy_and_motion": "Ag 81%"}, {"frequency_cm-1": 109, "symmetry": "B3", "area_percent_of_strongest": 3, "kinetic_energy_and_motion": "S 46%, Ag 30%, Sn 20%"}, {"frequency_cm-1": 110, "symmetry": "B1", "area_percent_of_strongest": 1, "kinetic_energy_and_motion": "Sr 63%, Sn 25%"}, {"frequency_cm-1": 135, "symmetry": "B3", "area_percent_of_strongest": 2, "kinetic_energy_and_motion": "S 62%, Sn 25%"}, {"frequency_cm-1": 136, "symmetry": "B2", "area_percent_of_strongest": 2, "kinetic_energy_and_motion": "S 84%"}, {"frequency_cm-1": 146, "symmetry": "A", "area_percent_of_strongest": "<1", "kinetic_energy_and_motion": "S 100%"}, {"frequency_cm-1": 166, "symmetry": "B1", "area_percent_of_strongest": 1, "kinetic_energy_and_motion": "S 73%, Sn 24%"}, {"frequency_cm-1": 207, "symmetry": "A", "area_percent_of_strongest": 28, "kinetic_energy_and_motion": "S 100%; stretches Ag–S"}, {"frequency_cm-1": 241, "symmetry": "B1", "area_percent_of_strongest": 5, "kinetic_energy_and_motion": "S 100%; stretches Ag–S"}, {"frequency_cm-1": 255, "symmetry": "B2", "area_percent_of_strongest": 3, "kinetic_energy_and_motion": "S 71%, Ag 22%; stretches Ag–S"}, {"frequency_cm-1": 256, "symmetry": "B3", "area_percent_of_strongest": 4, "kinetic_energy_and_motion": "S 76%, Ag 22%; stretches Ag–S"}, {"frequency_cm-1": 330, "symmetry": "A", "area_percent_of_strongest": 100, "kinetic_energy_and_motion": "S 100%; stretches Sn–S"}, {"frequency_cm-1": 347, "symmetry": "B1", "area_percent_of_strongest": 2, "kinetic_energy_and_motion": "S 81%, Sn 19%; stretches Sn–S"}, {"frequency_cm-1": 351, "symmetry": "B2", "area_percent_of_strongest": 3, "kinetic_energy_and_motion": "S 82%, Sn 17%; stretches Sn–S"}, {"frequency_cm-1": 353, "symmetry": "B3", "area_percent_of_strongest": 3, "kinetic_energy_and_motion": "S 82%, Sn 18%; stretches Sn–S"}], "optical_modes_by_where_symmetry_allows_them": {"Raman": "4A", "Raman and infrared": "5B1 + 6B2 + 6B3"}, "mean_electronic_permittivity": 6.24}, "structure": {"cell": {"a": 6.9, "b": 7.125, "c": 7.824}, "sites": [["Ag", "4i", 0, 0, 0.3083], ["Sr", "2b", 0.5, 0, 0], ["Sn", "2d", 0, 0.5, 0], ["S", "8k", 0.202, 0.306, 0.8227]], "relaxed_in": "r²SCAN", "starting_structure": "a calculated one, made by putting other elements into a structure from the Materials Project or the Crystallography Open Database and relaxing it with the learned potential PET-OMat"}, "ground_state": {"method": "r²SCAN", "program": "dft", "energy_above_hull_meV_per_atom": 0, "magnetic_order": "none"}, "notes_on_the_results": {"notes": ["In the vibration at 330 cm⁻¹, with the largest move of an atom taken as 0.1 Å, the first-order changes of length include +0.10 Å for Sn–S (2.40 Å long), −0.04 to −0.02 Å for Ag–S (2.48 to 2.78 Å long, and changing most at 2.78) and −0.05 to 0.00 Å for Sr–S (3.20 to 3.30 Å long, and changing most at 3.30).", "With a least direct gap of only 1.20 eV in r²SCAN, the Raman strengths are rough, and in our test a gap of 1.2 eV gave ZnO the wrong strongest line. They grow fast as a gap narrows, so any error in the gap shows in them, and a laser of 2.33 eV that is near the real gap, or above it, gives other strengths, by resonance.", "Polar modes are given at their transverse frequencies, with only the Raman area that is scattered within about 15 cm⁻¹ of those. Their longitudinal and oblique waves scatter at other frequencies, up to 371 cm⁻¹, and are left out of the lines, the total and the shares."]}, "run_times": {"this_property": ["r²SCAN DFPT Γ-point phonons, permittivity and Born charges with their ground state (8 atoms, 5×5×5 k-mesh, further k-points of its own for the field's response): 2.7 min on 4 vCPUs (Intel Xeon Platinum 8488C).", "r²SCAN DFPT Raman tensors and χ⁽²⁾ with their ground state (8 atoms, 4×4×4 k-mesh, 6×6×6 k-mesh for the density and further k-points of its own for the field's response): 5.8 min on 16 vCPUs (Intel Xeon).", "Together these used 1.7 vCPU-hours."]}}